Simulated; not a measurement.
{"material": "amorphous Sc₀.₇Ga₀.₃O₁.₅ on Si", "family": "amorphous insulators on silicon, germanium and other cubic channels", "design": {"channel": "Si", "host": "Sc", "guest": "Ga", "share": 0.3, "nitrogen": 0}, "what": "one periodic stack of amorphous Sc₀.₇Ga₀.₃O₁.₅ and Si(001), with two interfaces", "formula": "Ga15Sc35O91Si88", "method": "A stack is periodic, with two abrupt interfaces on Si(001), and has no native oxide, interlayer, hydrogen or fixed charge. The insulator has just enough extra anions to take the electrons of the faces' cut bonds. The insulator was melted and quenched between the faces by the learned potential PET-MAD, with every mass set to 25 u, under restraints that keep the channel whole, its back bonds free of anions, the anions apart and the film unpolarised. Then r²SCAN relaxed it for up to about eight steps at one k-point, with the channel's inner planes held, and lined up the two sides by the potentials at their atoms. The insulator's edges are medians over 6 cells of the glass alone, which PET-MAD quenched and r²SCAN relaxed. They are from PBE0 with 1/ε∞ of exact exchange, in one snapshot of PET-MAD's zero-point and 300 K vibrations. The channel's edges are HSE06's at r²SCAN's lattice, with the valence edge raised as spin–orbit coupling raises r²SCAN's. The code is our DFT code, but for the channel's lattice and spin–orbit shift and the glass's ε∞, which are VASP's.", "check_against_measurements": {"summary": "This method failed its check, against internal photoemission from one group on 12 channels and photoemission from seven groups on silicon. Between channels, a change in the insulator's conduction edge over the channel's valence edge was 0.68 eV off (root mean square), where 0.5 was allowed and predicting no change gives 0.70. A change of insulator was 0.69 eV off for electrons, against 0.64, and 0.87 for holes, against 0.92. Without silica, both were about twice as far off as predicting no change. Against internal photoemission, the conduction edges of insulators other than silica lay 0.5 eV too low on silicon, on average, and 0.5 eV too high on germanium. Barriers for holes were 0.7 eV too high on average, and Al₂O₃'s and HfO₂'s on silicon 0.9 to 2.3 eV too high. Nine of the alloy channels weren't compared, SiGe among them. The channel's gap, which the barrier for electrons subtracts, is unchecked, as are the density, the permittivity and the bonds.", "properties": {}}, "caveats": ["The potential feels no long-range field, and it sets where the ions near the interface end up, and so the interface's dipole. Melting eight pairs again in r²SCAN moved their mean barriers by up to 0.7 eV, and the standard errors leave that out.", "A stack has a gap if r²SCAN gives it over 0.3 eV at its one k-point. The others are averaged in, and the mean is unsound if they are the majority.", "By our own rule, a cell is partly crystallised if its cations' strongest Bragg peak is over half a perfect crystal's. Glassy ones have 0.15 to 0.4 of it, and some lie between.", "The hybrid's gaps of these glasses can miss those of real films by about 2 eV either way. Silica's is 9.9 eV against a measured 8.9 (Afanas'ev and Stesmans, 2000)."], "against_photoemission": "This very pair wasn't compared. In the check's Sc₂O₃ on Si, the insulator's conduction edge over the channel's valence edge is 0.33 eV below one group's measured value, and the barrier for holes is 0.51 eV above what follows from that group's gap of the insulator. This design may miss by another amount.", "this_stack": {"electron_barrier_ev": 0.429, "hole_barrier_ev": 4.165, "r2scan_gap_at_one_k_point_ev": 0.756}, "mean_of_all_stacks": {"electron_barrier_ev": 1.054, "hole_barrier_ev": 3.539, "percent_with_a_gap": 80.0}, "partly_crystallised": false, "strongest_bragg_peak_of_the_cations": 0.181, "mean_atom_of_the_channel_faces": {"bonds_to_insulator_anions": 2.0, "bonds_to_insulator_cations": 0.0, "bonds_along_the_face": 0.0, "share_with_under_four_bonds": 0.0}, "largest_force_left_ev_angstrom": 0.067, "quench_ps": 13.8, "structure_from_learned_potential": {"lattice_angstrom": [[10.88, 0.0, 0.0], [0.0, 10.88, 0.0], [0.0, 0.0, 31.706]], "sites_fractional": [["Si", 0.023, 0.005, 0.431], ["Si", 0.228, 0.2202, 0.4303], ["Si", 0.0225, 0.4973, 0.4334], ["Si", 0.2276, 0.7102, 0.4312], ["Si", 0.5186, 0.025, 0.4329], ["Si", 0.7318, 0.2272, 0.4294], ["Si", 0.5287, 0.5213, 0.4257], ["Si", 0.7399, 0.7226, 0.4309], ["Si", 0.1277, 0.3666, 0.3867], ["Si", 0.3754, 0.1207, 0.3873], ["Si", 0.1285, 0.8634, 0.3883], ["Si", 0.3757, 0.6206, 0.3858], ["Si", 0.6299, 0.3712, 0.3853], ["Si", 0.8757, 0.1154, 0.3886], ["Si", 0.6264, 0.8723, 0.3909], ["Si", 0.8782, 0.6107, 0.3888], ["Si", 0.9966, 0.2459, 0.3444], ["Si", 0.2492, 0.9949, 0.3444], ["Si", 0.9971, 0.7452, 0.3449], ["Si", 0.2499, 0.4957, 0.3434], ["Si", 0.4973, 0.2499, 0.3438], ["Si", 0.7484, 0.9957, 0.3448], ["Si", 0.4991, 0.7531, 0.3448], ["Si", 0.7522, 0.4972, 0.3429], ["Si", 0.125, 0.125, 0.3002], ["Si", 0.375, 0.375, 0.3002], ["Si", 0.125, 0.625, 0.3002], ["Si", 0.375, 0.875, 0.3002], ["Si", 0.625, 0.125, 0.3002], ["Si", 0.875, 0.375, 0.3002], ["Si", 0.625, 0.625, 0.3002], ["Si", 0.875, 0.875, 0.3002], ["Si", 0.0, 0.0, 0.2574], ["Si", 0.25, 0.25, 0.2574], ["Si", 0.0, 0.5, 0.2574], ["Si", 0.25, 0.75, 0.2574], ["Si", 0.5, 0.0, 0.2574], ["Si", 0.75, 0.25, 0.2574], ["Si", 0.5, 0.5, 0.2574], ["Si", 0.75, 0.75, 0.2574], ["Si", 0.125, 0.375, 0.2145], ["Si", 0.375, 0.125, 0.2145], ["Si", 0.125, 0.875, 0.2145], ["Si", 0.375, 0.625, 0.2145], ["Si", 0.625, 0.375, 0.2145], ["Si", 0.875, 0.125, 0.2145], ["Si", 0.625, 0.875, 0.2145], ["Si", 0.875, 0.625, 0.2145], ["Si", 0.0, 0.25, 0.1716], ["Si", 0.25, 0.0, 0.1716], ["Si", 0.0, 0.75, 0.1716], ["Si", 0.25, 0.5, 0.1716], ["Si", 0.5, 0.25, 0.1716], ["Si", 0.75, 0.0, 0.1716], ["Si", 0.5, 0.75, 0.1716], ["Si", 0.75, 0.5, 0.1716], ["Si", 0.125, 0.125, 0.1287], ["Si", 0.375, 0.375, 0.1287], ["Si", 0.125, 0.625, 0.1287], ["Si", 0.375, 0.875, 0.1287], ["Si", 0.625, 0.125, 0.1287], ["Si", 0.875, 0.375, 0.1287], ["Si", 0.625, 0.625, 0.1287], ["Si", 0.875, 0.875, 0.1287], ["Si", 0.0011, 0.9997, 0.0846], ["Si", 0.2534, 0.2506, 0.0822], ["Si", 0.0066, 0.4955, 0.0848], ["Si", 0.2523, 0.7501, 0.0852], ["Si", 0.5014, 0.005, 0.083], ["Si", 0.7505, 0.2506, 0.0867], ["Si", 0.5004, 0.5012, 0.0847], ["Si", 0.7519, 0.7518, 0.0844], ["Si", 0.1326, 0.3762, 0.0372], ["Si", 0.3857, 0.1388, 0.0357], ["Si", 0.1286, 0.8767, 0.0414], ["Si", 0.3844, 0.6318, 0.0411], ["Si", 0.6338, 0.3813, 0.0431], ["Si", 0.8798, 0.1333, 0.0435], ["Si", 0.6338, 0.8816, 0.0401], ["Si", 0.8878, 0.6302, 0.0438], ["Si", 0.9769, 0.2726, 0.9959], ["Si", 0.2751, 0.9823, 0.9998], ["Si", 0.0299, 0.727, 0.9977], ["Si", 0.2458, 0.5268, 0.9967], ["Si", 0.5471, 0.2504, 0.9916], ["Si", 0.7424, 0.0309, 0.9989], ["Si", 0.4908, 0.7781, 0.9965], ["Si", 0.7801, 0.49, 0.0032], ["O", 0.4201, 0.6172, 0.6653], ["Ga", 0.0298, 0.5511, 0.589], ["O", 0.7456, 0.7454, 0.6636], ["O", 0.4544, 0.0032, 0.4793], ["Sc", 0.5854, 0.5177, 0.8301], ["O", 0.3995, 0.1485, 0.893], ["Sc", 0.7347, 0.9936, 0.8467], ["Sc", 0.5387, 0.7628, 0.887], ["Sc", 0.3554, 0.1618, 0.528], ["O", 0.7571, 0.5998, 0.8068], ["O", 0.0185, 0.3923, 0.5695], ["O", 0.1368, 0.2974, 0.6544], ["O", 0.63, 0.5296, 0.7058], ["O", 0.9208, 0.1762, 0.6316], ["Sc", 0.9025, 0.1511, 0.901], ["Sc", 0.2519, 0.65, 0.5614], ["Ga", 0.7527, 0.5927, 0.576], ["O", 0.967, 0.521, 0.842], ["O", 0.6375, 0.1317, 0.9839], ["Ga", 0.4803, 0.5146, 0.6231], ["O", 0.8132, 0.9905, 0.9557], ["O", 0.2704, 0.2675, 0.4774], ["O", 0.3147, 0.4911, 0.9536], ["O", 0.4273, 0.3559, 0.6388], ["Sc", 0.48, 0.1347, 0.695], ["O", 0.9218, 0.9792, 0.8718], ["Sc", 0.416, 0.9919, 0.8153], ["Sc", 0.0752, 0.9542, 0.8305], ["Sc", 0.3434, 0.8762, 0.7258], ["O", 0.5297, 0.6875, 0.8228], ["O", 0.2746, 0.8884, 0.7919], ["Sc", 0.102, 0.2133, 0.5997], ["Ga", 0.0596, 0.021, 0.5258], ["O", 0.0378, 0.0538, 0.7777], ["Sc", 0.6907, 0.3844, 0.7371], ["Ga", 0.7697, 0.0993, 0.6691], ["O", 0.4383, 0.3594, 0.8492], ["O", 0.9691, 0.7648, 0.9534], ["O", 0.8476, 0.802, 0.7714], ["O", 0.3094, 0.1558, 0.8002], ["O", 0.551, 0.3201, 0.9433], ["O", 0.6226, 0.1759, 0.6547], ["O", 0.2334, 0.2564, 0.5605], ["Ga", 0.6292, 0.0675, 0.7673], ["O", 0.1802, 0.5878, 0.6179], ["Sc", 0.2146, 0.7097, 0.7978], ["O", 0.7864, 0.755, 0.5674], ["O", 0.3398, 0.2496, 0.718], ["O", 0.7324, 0.2112, 0.564], ["Sc", 0.8648, 0.8191, 0.6235], ["Sc", 0.6139, 0.8574, 0.6813], ["Sc", 0.5662, 0.2125, 0.5918], ["Ga", 0.2882, 0.3501, 0.6721], ["O", 0.2263, 0.014, 0.5243], ["O", 0.2096, 0.3876, 0.7974], ["Sc", 0.8581, 0.8564, 0.9186], ["O", 0.2134, 0.013, 0.7123], ["O", 0.119, 0.6115, 0.4426], ["Ga", 0.1247, 0.9451, 0.6679], ["O", 0.8755, 0.3826, 0.9875], ["Sc", 0.6626, 0.7581, 0.7856], ["O", 0.2429, 0.5041, 0.5227], ["Ga", 0.1339, 0.4503, 0.7499], ["O", 0.3107, 0.694, 0.7417], ["O", 0.7116, 0.8315, 0.8798], ["O", 0.7632, 0.9762, 0.6271], ["O", 0.4603, 0.0202, 0.7476], ["O", 0.2255, 0.0136, 0.9529], ["O", 0.5894, 0.2241, 0.7398], ["Sc", 0.7648, 0.559, 0.6657], ["O", 0.4541, 0.9527, 0.6665], ["O", 0.0673, 0.5969, 0.7679], ["O", 0.7879, 0.2782, 0.472], ["O", 0.6502, 0.5243, 0.6168], ["O", 0.2319, 0.4897, 0.7025], ["Ga", 0.1306, 0.4741, 0.8417], ["O", 0.7731, 0.4901, 0.5342], ["O", 0.0577, 0.2942, 0.7407], ["O", 0.471, 0.4658, 0.4674], ["O", 0.5227, 0.4528, 0.7726], ["Ga", 0.8453, 0.4019, 0.8407], ["O", 0.625, 0.1268, 0.4415], ["O", 0.9675, 0.8996, 0.6794], ["Sc", 0.265, 0.2282, 0.858], ["O", 0.8951, 0.6006, 0.6192], ["Sc", 0.5611, 0.229, 0.8783], ["O", 0.4843, 0.2879, 0.5424], ["Sc", 0.3405, 0.4918, 0.8927], ["O", 0.7987, 0.3515, 0.7865], ["Sc", 0.4709, 0.597, 0.7284], ["Sc", 0.138, 0.3637, 0.5175], ["Ga", 0.3122, 0.0037, 0.905], ["Ga", 0.6273, 0.4668, 0.9243], ["O", 0.9938, 0.945, 0.4784], ["Sc", 0.8508, 0.0874, 0.5817], ["Sc", 0.965, 0.2844, 0.6829], ["O", 0.8095, 0.7622, 0.4731], ["O", 0.1922, 0.3752, 0.8841], ["Sc", 0.9181, 0.7828, 0.5221], ["O", 0.2487, 0.6009, 0.8493], ["O", 0.3371, 0.816, 0.5689], ["O", 0.4263, 0.5673, 0.5716], ["O", 0.1213, 0.1165, 0.4422], ["O", 0.8378, 0.4088, 0.6939], ["O", 0.1878, 0.0527, 0.8664], ["O", 0.9921, 0.1689, 0.543], ["Sc", 0.9157, 0.2061, 0.7826], ["O", 0.7207, 0.1341, 0.886], ["O", 0.5505, 0.7664, 0.7318], ["Sc", 0.8495, 0.3356, 0.5255], ["O", 0.6261, 0.6278, 0.4404], ["O", 0.5359, 0.7507, 0.9493], ["O", 0.0506, 0.7754, 0.8228], ["O", 0.4424, 0.0734, 0.5802], ["O", 0.9369, 0.253, 0.8474], ["O", 0.794, 0.0655, 0.7892], ["O", 0.2807, 0.7556, 0.4767], ["Sc", 0.3473, 0.8857, 0.5104], ["Sc", 0.1939, 0.1525, 0.7506], ["O", 0.4133, 0.8987, 0.8751], ["O", 0.0552, 0.6758, 0.5488], ["Sc", 0.4451, 0.2844, 0.7845], ["O", 0.521, 0.563, 0.8926], ["O", 0.1366, 0.6266, 0.9862], ["O", 0.2376, 0.8112, 0.6678], ["O", 0.8759, 0.1469, 0.7139], ["O", 0.6024, 0.9253, 0.8062], ["O", 0.3809, 0.8792, 0.9911], ["O", 0.9994, 0.4232, 0.4778], ["Sc", 0.8923, 0.9537, 0.739], ["Ga", 0.9279, 0.661, 0.8004], ["Sc", 0.4187, 0.4467, 0.5239], ["O", 0.7218, 0.5483, 0.9602], ["Sc", 0.344, 0.9503, 0.6123], ["O", 0.7045, 0.9845, 0.7148], ["O", 0.1774, 0.0349, 0.6215], ["O", 0.5504, 0.1525, 0.8182], ["Ga", 0.2495, 0.6407, 0.6695], ["O", 0.698, 0.402, 0.8725], ["O", 0.993, 0.2101, 0.9502], ["O", 0.9551, 0.93, 0.5634]]}, "structure_after_r2scan": {"lattice_angstrom": [[10.88, 0.0, 0.0], [0.0, 10.88, 0.0], [0.0, 0.0, 31.706]], "sites_fractional": [["Si", 0.0198, 0.007, 0.4291], ["Si", 0.2206, 0.2242, 0.4293], ["Si", 0.0214, 0.5059, 0.4324], ["Si", 0.2262, 0.7166, 0.4286], ["Si", 0.5109, 0.0303, 0.4339], ["Si", 0.7288, 0.2257, 0.4298], ["Si", 0.5243, 0.5191, 0.4271], ["Si", 0.735, 0.7212, 0.4321], ["Si", 0.123, 0.371, 0.3865], ["Si", 0.3724, 0.1258, 0.3875], ["Si", 0.1263, 0.8668, 0.3867], ["Si", 0.3746, 0.6198, 0.3862], ["Si", 0.6282, 0.3717, 0.3866], ["Si", 0.8719, 0.1165, 0.3884], ["Si", 0.622, 0.8746, 0.3932], ["Si", 0.8749, 0.6152, 0.389], ["Si", 0.9951, 0.2459, 0.3442], ["Si", 0.2497, 0.9971, 0.3439], ["Si", 0.996, 0.7454, 0.3442], ["Si", 0.2496, 0.4961, 0.3432], ["Si", 0.498, 0.2509, 0.3437], ["Si", 0.7456, 0.9946, 0.3451], ["Si", 0.4994, 0.7527, 0.3452], ["Si", 0.7512, 0.497, 0.3433], ["Si", 0.125, 0.125, 0.3002], ["Si", 0.375, 0.375, 0.3002], ["Si", 0.125, 0.625, 0.3002], ["Si", 0.375, 0.875, 0.3002], ["Si", 0.625, 0.125, 0.3002], ["Si", 0.875, 0.375, 0.3002], ["Si", 0.625, 0.625, 0.3002], ["Si", 0.875, 0.875, 0.3002], ["Si", 0.0, 0.0, 0.2574], ["Si", 0.25, 0.25, 0.2574], ["Si", 0.0, 0.5, 0.2574], ["Si", 0.25, 0.75, 0.2574], ["Si", 0.5, 0.0, 0.2574], ["Si", 0.75, 0.25, 0.2574], ["Si", 0.5, 0.5, 0.2574], ["Si", 0.75, 0.75, 0.2574], ["Si", 0.125, 0.375, 0.2145], ["Si", 0.375, 0.125, 0.2145], ["Si", 0.125, 0.875, 0.2145], ["Si", 0.375, 0.625, 0.2145], ["Si", 0.625, 0.375, 0.2145], ["Si", 0.875, 0.125, 0.2145], ["Si", 0.625, 0.875, 0.2145], ["Si", 0.875, 0.625, 0.2145], ["Si", 0.0, 0.25, 0.1716], ["Si", 0.25, 0.0, 0.1716], ["Si", 0.0, 0.75, 0.1716], ["Si", 0.25, 0.5, 0.1716], ["Si", 0.5, 0.25, 0.1716], ["Si", 0.75, 0.0, 0.1716], ["Si", 0.5, 0.75, 0.1716], ["Si", 0.75, 0.5, 0.1716], ["Si", 0.125, 0.125, 0.1287], ["Si", 0.375, 0.375, 0.1287], ["Si", 0.125, 0.625, 0.1287], ["Si", 0.375, 0.875, 0.1287], ["Si", 0.625, 0.125, 0.1287], ["Si", 0.875, 0.375, 0.1287], ["Si", 0.625, 0.625, 0.1287], ["Si", 0.875, 0.875, 0.1287], ["Si", 0.9988, 0.0011, 0.085], ["Si", 0.2496, 0.2532, 0.0821], ["Si", 0.0034, 0.4965, 0.0842], ["Si", 0.2484, 0.7517, 0.0861], ["Si", 0.4989, 0.0072, 0.0838], ["Si", 0.7477, 0.2526, 0.0866], ["Si", 0.4975, 0.5028, 0.0852], ["Si", 0.7506, 0.7525, 0.0847], ["Si", 0.1272, 0.3766, 0.0357], ["Si", 0.3794, 0.1375, 0.0365], ["Si", 0.1229, 0.8752, 0.0421], ["Si", 0.3763, 0.6311, 0.0424], ["Si", 0.6277, 0.3824, 0.043], ["Si", 0.8764, 0.1339, 0.0437], ["Si", 0.63, 0.8833, 0.0414], ["Si", 0.8804, 0.6287, 0.0429], ["Si", 0.9688, 0.2724, 0.9957], ["Si", 0.2695, 0.9796, 0.0016], ["Si", 0.0227, 0.7276, 0.9984], ["Si", 0.2382, 0.5312, 0.9968], ["Si", 0.5363, 0.2495, 0.9937], ["Si", 0.7345, 0.035, 0.0007], ["Si", 0.4824, 0.7791, 0.0016], ["Si", 0.772, 0.4884, 0.0019], ["O", 0.3952, 0.5711, 0.6766], ["Ga", 0.0168, 0.5349, 0.5976], ["O", 0.7194, 0.7395, 0.6649], ["O", 0.4387, 0.0111, 0.4798], ["Sc", 0.5638, 0.5077, 0.8281], ["O", 0.3729, 0.1398, 0.8934], ["Sc", 0.6993, 0.9843, 0.8475], ["Sc", 0.5154, 0.7592, 0.8965], ["Sc", 0.3332, 0.1609, 0.5257], ["O", 0.7309, 0.604, 0.814], ["O", 0.0026, 0.3839, 0.571], ["O", 0.1097, 0.2815, 0.6565], ["O", 0.6403, 0.5632, 0.7284], ["O", 0.8894, 0.1667, 0.6325], ["Sc", 0.8711, 0.1326, 0.9074], ["Sc", 0.2443, 0.6369, 0.5714], ["Ga", 0.7344, 0.5628, 0.5869], ["O", 0.9375, 0.5084, 0.8482], ["O", 0.6321, 0.1361, 0.9837], ["Ga", 0.4604, 0.4828, 0.6326], ["O", 0.8017, 0.9948, 0.9556], ["O", 0.2564, 0.2718, 0.4777], ["O", 0.3102, 0.4985, 0.9533], ["O", 0.401, 0.3243, 0.6495], ["Sc", 0.4566, 0.1424, 0.6924], ["O", 0.8877, 0.9653, 0.8741], ["Sc", 0.394, 0.9751, 0.8164], ["Sc", 0.0386, 0.944, 0.8359], ["Sc", 0.3274, 0.8679, 0.7256], ["O", 0.4904, 0.6519, 0.8008], ["O", 0.2622, 0.8695, 0.7913], ["Sc", 0.08, 0.2077, 0.5989], ["Ga", 0.0416, 0.0095, 0.5248], ["O", 0.0102, 0.0382, 0.7812], ["Sc", 0.6694, 0.3763, 0.7423], ["Ga", 0.7507, 0.0907, 0.6682], ["O", 0.4146, 0.3474, 0.8498], ["O", 0.9549, 0.7695, 0.955], ["O", 0.8287, 0.7844, 0.7685], ["O", 0.2848, 0.1389, 0.8034], ["O", 0.5298, 0.3182, 0.9444], ["O", 0.6043, 0.1651, 0.6526], ["O", 0.2092, 0.2487, 0.5598], ["Ga", 0.6049, 0.0461, 0.7652], ["O", 0.1657, 0.5689, 0.6269], ["Sc", 0.1862, 0.6986, 0.7985], ["O", 0.7743, 0.7218, 0.5724], ["O", 0.3098, 0.2387, 0.7244], ["O", 0.7139, 0.1811, 0.5603], ["Sc", 0.8447, 0.8039, 0.6266], ["Sc", 0.5876, 0.8607, 0.6764], ["Sc", 0.5515, 0.1847, 0.5884], ["Ga", 0.2536, 0.3397, 0.6793], ["O", 0.209, 0.0063, 0.5272], ["O", 0.1597, 0.3609, 0.8055], ["Sc", 0.8283, 0.8461, 0.9224], ["O", 0.185, 0.9988, 0.7145], ["O", 0.1182, 0.6192, 0.4429], ["Ga", 0.108, 0.9293, 0.6683], ["O", 0.8685, 0.3827, 0.986], ["Sc", 0.643, 0.7384, 0.7761], ["O", 0.2512, 0.5052, 0.5276], ["Ga", 0.0962, 0.4296, 0.7568], ["O", 0.2732, 0.6796, 0.7396], ["O", 0.6786, 0.8291, 0.8839], ["O", 0.7401, 0.9601, 0.6277], ["O", 0.4349, 0.02, 0.7478], ["O", 0.2094, 0.0114, 0.9559], ["O", 0.5736, 0.2097, 0.7394], ["Sc", 0.7472, 0.5587, 0.6769], ["O", 0.4284, 0.9635, 0.6643], ["O", 0.0343, 0.5804, 0.7725], ["O", 0.7887, 0.2777, 0.4726], ["O", 0.6309, 0.5055, 0.6313], ["O", 0.1839, 0.4707, 0.7086], ["Ga", 0.1003, 0.464, 0.8486], ["O", 0.7277, 0.4533, 0.5463], ["O", 0.0264, 0.2744, 0.7436], ["O", 0.47, 0.4634, 0.47], ["O", 0.4998, 0.423, 0.7722], ["Ga", 0.8232, 0.3829, 0.8465], ["O", 0.6202, 0.1289, 0.4444], ["O", 0.9496, 0.8826, 0.6791], ["Sc", 0.235, 0.2198, 0.8595], ["O", 0.8778, 0.5761, 0.6281], ["Sc", 0.5345, 0.2206, 0.8811], ["O", 0.4615, 0.2845, 0.5472], ["Sc", 0.3223, 0.4811, 0.8927], ["O", 0.7744, 0.3424, 0.791], ["Sc", 0.4496, 0.5924, 0.7392], ["Sc", 0.1329, 0.3765, 0.5173], ["Ga", 0.2876, 0.9962, 0.9069], ["Ga", 0.607, 0.4643, 0.9245], ["O", 0.9833, 0.9466, 0.4756], ["Sc", 0.8335, 0.0655, 0.5816], ["Sc", 0.939, 0.272, 0.6847], ["O", 0.8022, 0.7502, 0.4767], ["O", 0.1735, 0.3679, 0.8896], ["Sc", 0.9033, 0.7552, 0.527], ["O", 0.2236, 0.5868, 0.8488], ["O", 0.3222, 0.8043, 0.57], ["O", 0.4185, 0.5537, 0.583], ["O", 0.1179, 0.1175, 0.4417], ["O", 0.8065, 0.3925, 0.6984], ["O", 0.1597, 0.0393, 0.8687], ["O", 0.969, 0.1523, 0.5461], ["Sc", 0.8887, 0.1904, 0.7862], ["O", 0.6905, 0.1228, 0.8879], ["O", 0.5063, 0.7747, 0.7246], ["Sc", 0.8301, 0.316, 0.5293], ["O", 0.6223, 0.6253, 0.442], ["O", 0.5344, 0.7393, 0.9554], ["O", 0.0247, 0.7649, 0.825], ["O", 0.4242, 0.0553, 0.5749], ["O", 0.909, 0.2327, 0.8508], ["O", 0.7675, 0.0503, 0.7897], ["O", 0.2825, 0.7675, 0.473], ["Sc", 0.3398, 0.8853, 0.5119], ["Sc", 0.1673, 0.1349, 0.7541], ["O", 0.3899, 0.8882, 0.8775], ["O", 0.0441, 0.6579, 0.5576], ["Sc", 0.4273, 0.2548, 0.7848], ["O", 0.5045, 0.5646, 0.8895], ["O", 0.1302, 0.6306, 0.9839], ["O", 0.2258, 0.799, 0.6672], ["O", 0.8557, 0.129, 0.7143], ["O", 0.5791, 0.9006, 0.8036], ["O", 0.377, 0.8803, 0.9884], ["O", 0.9987, 0.4367, 0.4781], ["Sc", 0.8715, 0.9411, 0.7389], ["Ga", 0.9005, 0.6504, 0.8048], ["Sc", 0.4308, 0.4531, 0.5283], ["O", 0.7111, 0.5431, 0.9581], ["Sc", 0.3185, 0.946, 0.6103], ["O", 0.684, 0.9694, 0.7148], ["O", 0.1514, 0.0247, 0.622], ["O", 0.531, 0.1299, 0.8203], ["Ga", 0.2296, 0.626, 0.6804], ["O", 0.6717, 0.3906, 0.8738], ["O", 0.9779, 0.206, 0.9498], ["O", 0.9349, 0.9112, 0.5621]]}, "definitions": "The barrier for holes is the channel's valence edge less the insulator's, and that for electrons is the insulator's conduction edge less the channel's. By our own rule, the glass's valence edge passes over one filled level for every 20 anions, which in oxides usually puts it 0.2 to 0.7 eV under the highest, and with nitrogen can put it further. Its conduction edge passes over up to as many empty levels that are spread over fewer than ten atoms.", "run_times": ["r²SCAN and HSE06 on the channel's crystal in our DFT code (8 atoms): 26 s on 16 vCPUs (Intel Xeon).", "melt, quench and vibrations of the glass with PET-MAD, 6 runs (110 atoms): 2,546 to 2,725 s each on 4 vCPUs (Intel Xeon).", "r²SCAN relaxation of the glass in our DFT code, 6 runs (110 atoms): 106 to 721 s each on 16 vCPUs (AMD EPYC, Intel Xeon).", "levels of the glass in our DFT code, once with HSE06 and twice with dielectric-dependent PBE0, 6 runs (110 atoms): 258 to 551 s each on 16 vCPUs (AMD EPYC, Intel Xeon).", "melt and quench of the insulator on the channel with PET-MAD, 10 runs (229 atoms): 503 to 1,464 s each on 16 vCPUs (AMD EPYC, Intel Xeon).", "r²SCAN relaxation of the stack in our DFT code, 10 runs (229 atoms): 102 to 337 s each on 16 vCPUs (AMD EPYC, Intel Xeon)."]}